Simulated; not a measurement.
{"formula": "SrC2O4·H2O", "space_group": "P-1", "property": "infrared spectrum", "method": {"name": "r²SCAN, from the harmonic vibrations at Γ and the Born charges", "program": "dft", "known_error": "In our tests of r²SCAN on 200 measured infrared and Raman lines of 41 crystals, half of the frequencies were within 1.6% and nine in ten within 7%, soft ones worst, but no intensity was compared with a measurement."}, "notes": ["By symmetry, the optical modes are 30Ag, seen in Raman spectra alone; and 27Au, seen in infrared spectra alone.", "Only a few kinds of bond are examined in naming a mode's motion, so it may also stretch others.", "The lines are at their harmonic, transverse frequencies, and a negative one is imaginary. Stability away from Γ wasn't calculated. Intensities are areas, averaged over directions and for a mole of the formula as it's written. A relative one has the largest as 100, and is null where symmetry forbids the line. Only the main shares of the kinetic energy are given.", "Harmonic stretches of bonds to H lie several per cent above the real ones.", "The remaining notes are on the crystal's structure and ground state.", "The gap in r²SCAN is typically 20 to 30% too narrow, by our tests."], "caution": "Some of these results are doubtful; see the notes after them.", "values": {"infrared_active_lines": 27, "strongest_line_cm-1": null, "as_calculated_for_the_unstable_structure": {"strongest_line_cm-1": 3226, "its_intensity_km_per_mol": 1732, "total_intensity_km_per_mol": 6490, "highest_polar_longitudinal_frequency_cm-1": 3807, "lines": [{"frequency_cm-1": -190, "symmetry": "Au", "relative_intensity": 15, "raman_active": false, "kinetic_energy": "H 71%, O 25%", "motion": "turns H₂O groups"}, {"frequency_cm-1": 52, "symmetry": "Ag", "relative_intensity": null, "raman_active": true, "kinetic_energy": "O 86%", "motion": "turns C₂O₄ groups"}, {"frequency_cm-1": 60, "symmetry": "Au", "relative_intensity": 0, "raman_active": false, "kinetic_energy": "O 73%, Sr 16%"}, {"frequency_cm-1": 80, "symmetry": "Ag", "relative_intensity": null, "raman_active": true, "kinetic_energy": "O 88%", "motion": "shifts H₂O groups"}, {"frequency_cm-1": 97, "symmetry": "Au", "relative_intensity": 2, "raman_active": false, "kinetic_energy": "O 76%, C 15%"}, {"frequency_cm-1": 106, "symmetry": "Ag", "relative_intensity": null, "raman_active": true, "kinetic_energy": "Sr 61%, O 36%"}, {"frequency_cm-1": 126, "symmetry": "Ag", "relative_intensity": null, "raman_active": true, "kinetic_energy": "O 86%", "motion": "turns C₂O₄ groups"}, {"frequency_cm-1": 128, "symmetry": "Au", "relative_intensity": 0, "raman_active": false, "kinetic_energy": "O 66%, C 21%", "motion": "shifts C₂O₄ groups"}, {"frequency_cm-1": 140, "symmetry": "Au", "relative_intensity": 0, "raman_active": false, "kinetic_energy": "O 67%, C 16%"}, {"frequency_cm-1": 147, "symmetry": "Ag", "relative_intensity": null, "raman_active": true, "kinetic_energy": "Sr 90%"}, {"frequency_cm-1": 151, "symmetry": "Au", "relative_intensity": 1, "raman_active": false, "kinetic_energy": "O 86%", "motion": "bends C₂O₄ groups"}, {"frequency_cm-1": 153, "symmetry": "Ag", "relative_intensity": null, "raman_active": true, "kinetic_energy": "Sr 51%, O 47%"}, {"frequency_cm-1": 163, "symmetry": "Ag", "relative_intensity": null, "raman_active": true, "kinetic_energy": "O 62%, Sr 37%", "motion": "turns C₂O₄ groups"}, {"frequency_cm-1": 176, "symmetry": "Au", "relative_intensity": 0, "raman_active": false, "kinetic_energy": "O 92%", "motion": "bends C₂O₄ groups"}, {"frequency_cm-1": 177, "symmetry": "Ag", "relative_intensity": null, "raman_active": true, "kinetic_energy": "O 79%, Sr 15%", "motion": "turns C₂O₄ groups"}, {"frequency_cm-1": 203, "symmetry": "Au", "relative_intensity": 9, "raman_active": false, "kinetic_energy": "O 57%, Sr 26%, C 15%", "motion": "shifts C₂O₄ groups"}, {"frequency_cm-1": 210, "symmetry": "Au", "relative_intensity": 5, "raman_active": false, "kinetic_energy": "O 52%, Sr 28%, C 20%", "motion": "shifts C₂O₄ groups"}, {"frequency_cm-1": 215, "symmetry": "Ag", "relative_intensity": null, "raman_active": true, "kinetic_energy": "O 80%", "motion": "turns C₂O₄ groups"}, {"frequency_cm-1": 216, "symmetry": "Au", "relative_intensity": 3, "raman_active": false, "kinetic_energy": "O 61%, Sr 20%", "motion": "shifts C₂O₄ groups"}, {"frequency_cm-1": 224, "symmetry": "Ag", "relative_intensity": null, "raman_active": true, "kinetic_energy": "O 89%", "motion": "turns C₂O₄ groups"}, {"frequency_cm-1": 239, "symmetry": "Au", "relative_intensity": 8, "raman_active": false, "kinetic_energy": "O 58%, Sr 21%"}, {"frequency_cm-1": 241, "symmetry": "Ag", "relative_intensity": null, "raman_active": true, "kinetic_energy": "O 87%", "motion": "shifts H₂O groups"}, {"frequency_cm-1": 258, "symmetry": "Ag", "relative_intensity": null, "raman_active": true, "kinetic_energy": "O 83%"}, {"frequency_cm-1": 267, "symmetry": "Au", "relative_intensity": 2, "raman_active": false, "kinetic_energy": "O 66%, H 17%"}, {"frequency_cm-1": 385, "symmetry": "Au", "relative_intensity": 0, "raman_active": false, "kinetic_energy": "O 95%", "motion": "bends C₂O₄ groups"}, {"frequency_cm-1": 409, "symmetry": "Au", "relative_intensity": 0, "raman_active": false, "kinetic_energy": "O 95%", "motion": "bends C₂O₄ groups"}, {"frequency_cm-1": 483, "symmetry": "Ag", "relative_intensity": null, "raman_active": true, "kinetic_energy": "O 88%", "motion": "bends C₂O₄ groups"}, {"frequency_cm-1": 488, "symmetry": "Au", "relative_intensity": 1, "raman_active": false, "kinetic_energy": "C 65%, O 28%", "motion": "bends C₂O₄ groups"}, {"frequency_cm-1": 499, "symmetry": "Ag", "relative_intensity": null, "raman_active": true, "kinetic_energy": "O 51%, H 44%"}, {"frequency_cm-1": 499, "symmetry": "Au", "relative_intensity": 4, "raman_active": false, "kinetic_energy": "C 68%, O 30%", "motion": "bends C₂O₄ groups"}, {"frequency_cm-1": 516, "symmetry": "Ag", "relative_intensity": null, "raman_active": true, "kinetic_energy": "O 49%, H 46%"}, {"frequency_cm-1": 587, "symmetry": "Au", "relative_intensity": 12, "raman_active": false, "kinetic_energy": "H 84%", "motion": "turns H₂O groups"}, {"frequency_cm-1": 589, "symmetry": "Ag", "relative_intensity": null, "raman_active": true, "kinetic_energy": "O 82%, C 17%", "motion": "bends C₂O₄ groups"}, {"frequency_cm-1": 596, "symmetry": "Ag", "relative_intensity": null, "raman_active": true, "kinetic_energy": "O 82%, C 17%", "motion": "bends C₂O₄ groups"}, {"frequency_cm-1": 634, "symmetry": "Ag", "relative_intensity": null, "raman_active": true, "kinetic_energy": "H 95%", "motion": "turns H₂O groups"}, {"frequency_cm-1": 754, "symmetry": "Au", "relative_intensity": 10, "raman_active": false, "kinetic_energy": "O 54%, H 24%, C 21%", "motion": "bends C₂O₄ groups"}, {"frequency_cm-1": 773, "symmetry": "Au", "relative_intensity": 5, "raman_active": false, "kinetic_energy": "O 72%, C 28%", "motion": "bends C₂O₄ groups"}, {"frequency_cm-1": 835, "symmetry": "Ag", "relative_intensity": null, "raman_active": true, "kinetic_energy": "H 64%, C 19%, O 17%", "motion": "turns H₂O groups"}, {"frequency_cm-1": 858, "symmetry": "Ag", "relative_intensity": null, "raman_active": true, "kinetic_energy": "C 89%", "motion": "bends C₂O₄ groups"}, {"frequency_cm-1": 864, "symmetry": "Ag", "relative_intensity": null, "raman_active": true, "kinetic_energy": "C 79%, O 15%", "motion": "bends C₂O₄ groups"}, {"frequency_cm-1": 875, "symmetry": "Au", "relative_intensity": 5, "raman_active": false, "kinetic_energy": "H 73%, O 21%", "motion": "turns H₂O groups"}, {"frequency_cm-1": 887, "symmetry": "Ag", "relative_intensity": null, "raman_active": true, "kinetic_energy": "O 69%, C 30%", "motion": "stretches C–C"}, {"frequency_cm-1": 929, "symmetry": "Ag", "relative_intensity": null, "raman_active": true, "kinetic_energy": "O 53%, H 28%, C 19%"}, {"frequency_cm-1": 1334, "symmetry": "Au", "relative_intensity": 15, "raman_active": false, "kinetic_energy": "O 56%, C 44%", "motion": "stretches C–O symmetrically"}, {"frequency_cm-1": 1345, "symmetry": "Au", "relative_intensity": 16, "raman_active": false, "kinetic_energy": "O 56%, C 44%", "motion": "stretches C–O symmetrically"}, {"frequency_cm-1": 1446, "symmetry": "Ag", "relative_intensity": null, "raman_active": true, "kinetic_energy": "C 60%, O 40%", "motion": "stretches C–O symmetrically"}, {"frequency_cm-1": 1462, "symmetry": "Ag", "relative_intensity": null, "raman_active": true, "kinetic_energy": "C 62%, O 37%", "motion": "stretches C–O symmetrically"}, {"frequency_cm-1": 1618, "symmetry": "Au", "relative_intensity": 87, "raman_active": false, "kinetic_energy": "C 70%, O 30%", "motion": "stretches C–O antisymmetrically"}, {"frequency_cm-1": 1628, "symmetry": "Au", "relative_intensity": 48, "raman_active": false, "kinetic_energy": "C 41%, H 39%, O 21%", "motion": "stretches C–O antisymmetrically"}, {"frequency_cm-1": 1628, "symmetry": "Ag", "relative_intensity": null, "raman_active": true, "kinetic_energy": "C 73%, O 24%", "motion": "stretches C–O antisymmetrically"}, {"frequency_cm-1": 1636, "symmetry": "Ag", "relative_intensity": null, "raman_active": true, "kinetic_energy": "C 71%, O 24%", "motion": "stretches C–O antisymmetrically"}, {"frequency_cm-1": 1639, "symmetry": "Ag", "relative_intensity": null, "raman_active": true, "kinetic_energy": "H 85%", "motion": "bends H₂O groups"}, {"frequency_cm-1": 1646, "symmetry": "Au", "relative_intensity": 13, "raman_active": false, "kinetic_energy": "H 55%, C 29%, O 16%", "motion": "bends H₂O groups"}, {"frequency_cm-1": 3226, "symmetry": "Au", "relative_intensity": 100, "raman_active": false, "kinetic_energy": "H 94%", "motion": "stretches O–H"}, {"frequency_cm-1": 3242, "symmetry": "Ag", "relative_intensity": null, "raman_active": true, "kinetic_energy": "H 94%", "motion": "stretches O–H"}, {"frequency_cm-1": 3793, "symmetry": "Ag", "relative_intensity": null, "raman_active": true, "kinetic_energy": "H 94%", "motion": "stretches O–H"}, {"frequency_cm-1": 3803, "symmetry": "Au", "relative_intensity": 10, "raman_active": false, "kinetic_energy": "H 94%", "motion": "stretches O–H"}]}}, "structure": {"cell": {"a": 6.501, "b": 6.518, "c": 6.522, "alpha": 77.93, "beta": 70.53, "gamma": 71.35}, "sites": [["Sr", "2i", 0.192, 0.1885, 0.4804], ["H", "2i", 0.283, 0.3131, 0.9918], ["H", "2i", 0.3262, 0.513, 0.0543], ["C", "2i", 0.0647, 0.0637, 0.0331], ["C", "2i", 0.3954, 0.6032, 0.5032], ["O", "2i", 0.0716, 0.0261, 0.2275], ["O", "2i", 0.1515, 0.1946, 0.8856], ["O", "2i", 0.2151, 0.572, 0.502], ["O", "2i", 0.3538, 0.357, 0.0824], ["O", "2i", 0.425, 0.7826, 0.5094]], "relaxed_in": "r²SCAN", "starting_structure": "a calculated one from the Materials Cloud three-dimensional crystals database, as copied in the data set Massive Atomic Diversity"}, "ground_state": {"method": "r²SCAN", "program": "dft", "energy_above_hull_meV_per_atom": 56, "magnetic_order": "none"}, "notes_on_the_results": {"notes": ["The second strongest line, at 1618 cm⁻¹, is 87% as strong as the strongest, so a small error could make them change places. No line or strength counts as a value, since the structure is unstable.", "The Born charges, as means over directions and each element's atoms, are 2.56 for Sr, 0.51 for H, 1.53 for C and −1.33 for O. A line's dipole needn't follow from the mean Born charges, since their principal values run from 0.23 to 1.38 for H, from 0.33 to 2.99 for C and from −2.53 to −0.51 for O.", "An imaginary frequency means that in r²SCAN the crystal would distort along that vibration. Moving the atoms along the vibration at 190i cm⁻¹ would lower the space group to P1."]}, "run_times": {"this_property": ["r²SCAN DFPT Γ-point phonons, permittivity and Born charges with their ground state (20 atoms, 36 k-points, further k-points of its own for the field's response): 42 s on 16 vCPUs (Intel Xeon)."]}}